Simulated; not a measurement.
{"formula": "Ba3Tb2O5Cl2", "space_group": "I4/mmm", "property": "elastic stiffness", "method": {"name": "r²SCAN, from the stresses under strains of about 1% with the atoms relaxed, at 0 K", "program": "our DFT code", "known_error": "In our tests of r²SCAN on semiconductors and insulators without moments, the bulk modulus was typically 6% from the measured one (167 crystals), and the shear modulus 4%, mostly too high (57)."}, "notes": ["The constants are the independent ones, in Voigt's notation, with x along a and y in the plane of a and b.", "The first three moduli are a polycrystal's, as Hill's means of Reuss's and Voigt's bounds, and they give the sound speeds and the Debye temperature. The hydrostatic bulk modulus is a single crystal's, in the limit of zero pressure. The minimum conductivity is Cahill's estimate of what vibrations alone would carry in the same solid fully disordered, at high temperature, and isn't the crystal's.", "An elastically stable crystal can still have unstable vibrations.", "With 4f held in the core, any softening from those electrons' order or their response to a strain is left out. In our tests on 19 such crystals of trivalent lanthanides, eight of them elements, the bulk modulus was typically 4% from the measured one.", "The remaining notes are on the crystal's structure and ground state.", "Tb is calculated as trivalent, with its 4f electrons held in the core, so their moment and levels are left out. Its PAW file is pslibrary's, regenerated with an added f projector that was set by agreement with VASP.", "Tb's filled 4f level can really lie above the anions' bands, and narrow the gap greatly.", "The gap in r²SCAN is usually too narrow, unless a real 4f level lies inside it."], "values": {"bulk_modulus_GPa": 72.6, "shear_modulus_GPa": 33.2, "young_modulus_GPa": 86.5, "poisson_ratio": 0.3, "elastically_stable": true, "elastic_constants_GPa": {"C11": 132, "C12": 76.1, "C13": 38.2, "C33": 102, "C44": 24.3, "C66": 56.2}, "density_g_per_cm3": 5.93, "hydrostatic_bulk_modulus_GPa": 70.6, "bulk_modulus_bounds_GPa": [70.6, 74.6], "shear_modulus_bounds_GPa": [31.2, 35.2], "universal_anisotropy_index": 0.7, "bulk_over_shear_modulus": 2.19, "young_moduli_along_x_y_z_GPa": [85.6, 85.6, 87.7], "linear_compressibilities_along_x_y_z_per_TPa": [3.47, 3.47, 7.22], "longitudinal_sound_speed_km_per_s": 4.44, "transverse_sound_speed_km_per_s": 2.37, "mean_sound_speed_km_per_s": 2.64, "debye_temperature_K": 287, "minimum_lattice_thermal_conductivity_W_per_m_K": 0.68}, "structure": {"cell": {"a": 4.444, "c": 24.975}, "sites": [["Ba", "2a", 0, 0, 0], ["Ba", "4e", 0, 0, 0.162], ["Tb", "4e", 0, 0, 0.4141], ["O", "2b", 0, 0, 0.5], ["O", "8g", 0, 0.5, 0.0975], ["Cl", "4e", 0, 0, 0.2944]], "relaxed_in": "r²SCAN", "starting_structure": "a calculated one from the Open Quantum Materials Database"}, "ground_state": {"method": "r²SCAN", "program": "our DFT code", "energy_above_hull_meV_per_atom": 6, "magnetic_order_without_4f_moments": "none"}, "run_times": {"this_property": ["Our DFT code, r²SCAN relaxation in a fixed cell for the elastic constants, 4 runs (12 atoms, 100 k-points): from 15 s (6 steps) to 19 s (5 steps) on 16 vCPUs (AMD EPYC), summing to 68 s.", "Our DFT code, r²SCAN relaxation in a fixed cell for the elastic constants (12 atoms, 100 k-points, 3 steps): 22 s on 4 vCPUs (AMD EPYC).", "Together these used 20 vCPU-minutes."]}}